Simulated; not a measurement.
{"formula": "C18H30CdN4O6S2", "space_group": "P-1", "property": "band gap under pressure", "method": {"name": "r²SCAN+rVV10, from cells of slightly less and more volume with the shape and atoms relaxed, at 0 K", "program": "dft", "known_error": "In our tests of r²SCAN on nine mostly stiff crystals without moments, the gap's dE/d ln V was on average 1.0 eV from the measured one and its dE/dP 7 meV per GPa, though a soft crystal's error per GPa can be many times that."}, "notes": ["Its molecules, chains or layers are only weakly bound to one another, so the modulus, and any slope per GPa, is rough.", "The remaining notes are on the crystal's structure and ground state.", "The gap in r²SCAN+rVV10 is typically 20 to 30% too narrow, by our tests."], "caution": "Some of these results are doubtful; see the notes after them.", "values": {"gap_slope_with_pressure_meV_per_GPa": -65.4, "gap_slope_with_log_volume_eV": 0.96, "least_direct_gap_slope_with_log_volume_eV": 1.09, "hydrostatic_bulk_modulus_GPa": 14.7}, "structure": {"cell": {"a": 8.255, "b": 8.385, "c": 8.432, "alpha": 88.03, "beta": 67.4, "gamma": 91.34}, "sites": [["N", "2i", 0.1271, 0.8856, 0.7283], ["N", "2i", 0.2277, 0.188, 0.8467], ["H", "2i", 0.0316, 0.6474, 0.7632], ["H", "2i", 0.0555, 0.9066, 0.6551], ["H", "2i", 0.0727, 0.3811, 0.8456], ["H", "2i", 0.1743, 0.3909, 0.9963], ["H", "2i", 0.1411, 0.5106, 0.4102], ["H", "2i", 0.1727, 0.1919, 0.6262], ["H", "2i", 0.2471, 0.6771, 0.6061], ["H", "2i", 0.2088, 0.6863, 0.8287], ["H", "2i", 0.2382, 0.2321, 0.3515], ["H", "2i", 0.301, 0.4319, 0.7747], ["H", "2i", 0.3324, 0.1629, 0.8781], ["H", "2i", 0.3518, 0.9493, 0.5058], ["H", "2i", 0.3863, 0.9296, 0.7009], ["H", "2i", 0.3998, 0.2158, 0.5846], ["H", "2i", 0.4825, 0.1742, 0.0874], ["Cd", "1a", 0, 0, 0], ["C", "2i", 0.1556, 0.714, 0.7314], ["C", "2i", 0.1923, 0.3577, 0.8672], ["C", "2i", 0.2486, 0.4855, 0.2917], ["C", "2i", 0.2771, 0.1508, 0.6653], ["C", "2i", 0.2971, 0.9736, 0.6426], ["C", "2i", 0.305, 0.3285, 0.2586], ["C", "2i", 0.3289, 0.6084, 0.173], ["C", "2i", 0.4422, 0.296, 0.1095], ["C", "2i", 0.4711, 0.5802, 0.0154], ["O", "2i", 0.1042, 0.7937, 0.3854], ["O", "2i", 0.1987, 0.8518, 0.0764], ["O", "2i", 0.4006, 0.9031, 0.218], ["S", "2i", 0.2513, 0.8056, 0.2195]], "relaxed_in": "r²SCAN+rVV10", "starting_structure": "a measured one from the Crystallography Open Database"}, "ground_state": {"method": "r²SCAN+rVV10", "program": "dft", "energy_above_hull_meV_per_atom": 168, "band_gap_eV": 2.91, "magnetic_order": "none"}, "notes_on_the_results": {"notes": ["With 2% less and more volume (steps of 0.02 in ln V), and the shape and atoms relaxed, the pressure changes by +0.32 and −0.27 GPa, which is a bulk modulus of 14.7 GPa. Each 1% of volume changes a by 0.28%, b by 0.45% and c by 0.17%, and the angles too.", "The r²SCAN+rVV10 gap changes by −18 meV when squeezed and by +20 meV when stretched, so dE/d ln V is 0.96 eV and dE/dP is −65.4 meV per GPa.", "The least direct gap changes by −20 meV when squeezed and by +23 meV when stretched, so its dE/d ln V is 1.09 eV and its dE/dP is −74.4 meV per GPa.", "A slope of under 1 eV in the volume is within the method's error, so even its sign is unsure.", "The remaining notes are on the crystal's structure and ground state.", "Its volume ends 5% smaller than in the measured structure from which it began. The calculation leaves out thermal and zero-point expansion."]}, "run_times": {"this_property": ["r²SCAN+rVV10 relaxation in a fixed cell, 11 runs (61 atoms, 80 k-points): from 26 s (1 step) to 2.0 min (7 steps) on 16 vCPUs, summing to 15 min.", "r²SCAN+rVV10 single point with band energies, 3 runs (61 atoms, 3×3×3 k-mesh, bands at 48 k-points): 16 to 21 s each on 16 vCPUs (AMD EPYC), summing to 57 s.", "Together these used 4.1 vCPU-hours."]}}